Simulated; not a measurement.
{"formula": "Ag3CrF6", "space_group": "R-3c", "property": "band gap and magnetic moments under pressure", "method": {"name": "r²SCAN+U (U = 1 eV on Cr), from cells of slightly less and more volume with the shape and atoms relaxed, at 0 K", "program": "dft", "known_error": "In our tests of r²SCAN on nine mostly stiff crystals without moments, the gap's dE/d ln V was on average 1.0 eV from the measured one and its dE/dP 7 meV per GPa, though a soft crystal's error per GPa can be many times that, and those tests say nothing of a magnet's slopes."}, "notes": ["The remaining notes are on the crystal's structure and ground state.", "In our tests on five chlorides and bromides, the gap in r²SCAN with a U was up to 1.5 eV too narrow. We have tested no fluoride, whose gap may be several eV too narrow.", "r²SCAN+U can choose the wrong magnetic order, or give one to a crystal that really has none."], "caution": "Some of these results are doubtful; see the notes after them.", "values": {"gap_slope_with_pressure_meV_per_GPa": null, "gap_slope_with_log_volume_eV": null, "least_direct_gap_slope_with_log_volume_eV": null, "log_moment_slope_with_log_volume": 0.01, "hydrostatic_bulk_modulus_GPa": 32.4}, "structure": {"cell": {"a": 9.554, "c": 11.011}, "sites": [["Ag", "18e", 0.3476, 0, 0.25], ["Cr", "6b", 0, 0, 0], ["F", "36f", 0.0312, 0.1807, 0.4038]], "relaxed_in": "r²SCAN+U (U = 1 eV on Cr)", "starting_structure": "a calculated one from the Alexandria database"}, "ground_state": {"method": "r²SCAN+U", "program": "dft", "energy_above_hull_meV_per_atom": 26, "band_gap_eV": 1.99, "magnetic_order": "ferromagnetic", "kind_of_order_is_decided_in_this_method": false}, "notes_on_the_results": {"notes": ["With 2% less and more volume (steps of 0.02 in ln V), and the shape and atoms relaxed, in the same magnetic order, the pressure changes by +0.67 and −0.63 GPa, which is a bulk modulus of 32.4 GPa. Each 1% of volume changes a by −0.01% and c by 1.03%.", "The r²SCAN+U gap changes by −9 meV when squeezed and by −23 meV when stretched. Those make no single slope. The squeezed side alone gives a dE/d ln V of 0.46 eV and the stretched side −1.15, and neither counts as a result.", "The least direct gap changes by −9 meV when squeezed and by −23 meV when stretched. Those make no single slope. The squeezed side alone gives a dE/d ln V of 0.46 eV and the stretched side −1.15, and neither counts as a result.", "The integral of the spin density's size, which is 0.31 μB per atom, changes by −0.02% when squeezed and by +0.03% when stretched, so d ln m/d ln V is 0.01. The net moment doesn't change.", "The remaining notes are on the crystal's structure and ground state.", "The magnetic order is undecided, since the lowest states are too close to rank with confidence.", "The gap depends on the order: in r²SCAN+U and on the same k-points, another state, with opposed spins and no net moment, has a gap that is 0.06 eV wider."]}, "run_times": {"this_property": ["r²SCAN+U relaxation in a fixed cell, 5 runs (20 atoms, 128 k-points, spin-polarised): from 27 s (3 steps) to 47 s (5 steps) on 16 vCPUs (AMD EPYC), summing to 2.7 min.", "r²SCAN+U single point with band energies, 3 runs (20 atoms, 128 k-points, spin-polarised): from 15 s to 18 s (both of those: bands at 25 k-points) on 16 vCPUs (AMD EPYC), summing to 49 s.", "Together these used 57 vCPU-minutes."]}}